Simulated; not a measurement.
{"step": "Al(N(CH3)2)2I* → Al(N(CH3)2)I* + N(CH3)2*", "face": "γ-TiAl(110)", "about": "Part of a network of reactions for the thermal atomic layer deposition of TiAl on itself. The slab was cut from the crystal at rev-vdW-DF2's lattice (a = 2.808, c = 4.064 Å), and is 8.4 Å thick, with its lowest 57% of atoms held and Al outermost. Its indices are those of the usual four-atom cell, whose a is √2 times that one. In rev-vdW-DF2 it had the lowest surface energy, by only 1 to 3%, of 8 endings of 5 low-index faces that aren't polar, each in its smallest cell, at chemical potentials midway between those of the film's equilibria with its two neighbouring solids. In rev-vdW-DF2's tests of this slab with Cl, CO and an adatom, a finer k-mesh than the energies' moved an energy of adsorption by up to 0.02 eV (1.3%), a wider cell (where the site was the same) by 0.02 eV (1.4%), and more held layers by 0.09 eV (6.0%), where the percentages are of those energies' mean size. The film is taken to be this form of the crystal, though it may grow in another, or be amorphous. The clean slab has no moment in rev-vdW-DF2, but r²SCAN+rVV10 has a magnetic state that is 5 meV an atom lower, which isn't used.", "method": "Plane-wave PAW DFT in our DFT code. rev-vdW-DF2 made the structures and vibrations, from starts that learned potentials proposed, and r²SCAN+rVV10, optB88-vdW and RPBE are single points on those structures. optB88-vdW is close kin to rev-vdW-DF2, so their agreement shows little, and RPBE has no dispersion, so it binds large fragments too weakly. A star marks what is adsorbed. Each fragment is alone in its cell on a clean face, where a film that grows is crowded and rough. Energies are electronic, with no zero-point energy unless they say so. The slab is Al48Ti36, with its lowest 48 atoms held, in a cell of 1.37 nm² by 25 Å, with a dipole correction. Its k-mesh is 2×2 shifted for structures and 3×3 for energies, which are extrapolated from a Gaussian smearing of 0.2 eV. Each energy had a search for lower electronic states. rev-vdW-DF2's also tested for a magnet, and the other methods have spin only where it found one. Wavenumbers are with the slab held still, so by the reduced mass the stretch of a bond to one of its atoms is too low, by up to about half where that atom is much the lighter. Reactants and products are each at their lowest found, and apart, from runs that aren't among those timed here. Free molecules and solids were relaxed in rev-vdW-DF2 too, in cells and meshes of their own, and each method has one cutoff for them and the slab. Atoms count as bonded within 1.22 times the sum of their covalent radii plus 0.1 Å, and hollows of different stacking aren't told apart.", "search": "The learned potential PET-MAD began 18 scans and 40 guesses with the bonds half made, and refined the lowest, which it also tried at 24 other places. Another learned potential climbed from 32 copies of the lowest tops. DFT tried 4 of the lowest paths, and a lower one may exist. Moves between sites and conformers are taken to be faster than the step. One calculator jumped between all these structures, which is the likely cause of any warning on its trajectory's energy.", "known_errors": ["Against 15 barriers of small molecules on Ru, Rh, Ir and NiAl, derived from measurements (three are those of functionals that match molecular beams, one of them RPBE), the mean absolute error was 0.41 eV (46% of the mean size) in rev-vdW-DF2, 0.50 (55%) in r²SCAN+rVV10, 0.35 (39%) in optB88-vdW and 0.16 (18%) in RPBE. On average rev-vdW-DF2 put the 7 from the gas 0.56 eV (77%) too low, the 5 splittings on the surface 0.29 eV (31%) too low and the 3 recombinations 0.28 eV (22%) too high. In rev-vdW-DF2, 29 differences between them of over 0.2 eV (0.87 on average) were 58% off, and 86% had the right sign. So rev-vdW-DF2 missed our pass mark (0.2 eV and 25%, with differences under 50% off and 85% right in sign). RPBE met it. Trends between faces are barely tested. No measured case had a halogen, a precursor or a large ligand, or was on Mo or a silicide.", "In all 26 whole reactions that were checked against tabulated enthalpies (of metal halides, carbonyls and RuO₄), all four methods put the way from the gaseous precursor to the film too far uphill, by a mean 1.6 to 1.9 eV a molecule (47% to 57% of the mean size). Their spread doesn't show this error, and how it's shared among the steps is unknown.", "A random 162 steps were searched again on PET-MAD alone, about three times as hard and from another seed. In rev-vdW-DF2 its top was over 0.1 eV lower (about 14% of a typical barrier) in 24, and that much higher in 11. Only 10 of the lower ones were converged saddles that lead to the products, and those were at most 0.5 eV lower.", "As a test of the program alone, VASP made r²SCAN+rVV10 single points on the same structures for 1099 steps of smaller fragments without spin. Its barriers differed from our DFT code's by a mean 0.004 eV (0.6% of their mean size), and by at most 0.03."], "outcome": "The top is a saddle that was converged on DFT's forces, with a negative curvature along its mode. DFT relaxations from its two sides gave the structures before and after it. Those could stop at 0.05 eV/Å, so either may be a shelf and no true minimum.", "top_above_the_reactants_eV": {"rev-vdW-DF2": 0.77, "r²SCAN+rVV10": 0.85, "optB88-vdW": 0.78, "RPBE": 0.74, "range": "0.11 eV, 14% of their mean size (0.08 eV without RPBE)"}, "top_above_the_free_molecule_eV": {"rev-vdW-DF2": -2.15, "r²SCAN+rVV10": -2.25, "optB88-vdW": -2.17, "RPBE": -0.66, "range": "1.59 eV, 88% of their mean size (0.10 eV without RPBE)", "signs": "agree"}, "reaction_energy_eV": {"rev-vdW-DF2": 0.04, "r²SCAN+rVV10": 0.08, "optB88-vdW": 0.08, "RPBE": -0.09, "range": "0.17 eV, of values near zero (0.04 eV without RPBE)", "signs": "differ, but only by RPBE's"}, "rates": {"about": "By transition-state theory, at kT/h over the highest in free energy of the top and the two sides, with no tunnelling, diffusion or count of equivalent paths. Where two fragments meet, a constant is per site, and is to be multiplied by both coverages. The adsorbate's atoms vibrate harmonically on a rigid slab, with imaginary modes and those under 50 cm⁻¹ raised to that, which understates the entropy of what is loosely bound.", "°C": [200, 300, 400], "forward": {"rev-vdW-DF2_zero_point_change_to_the_top_eV": -0.05, "rev-vdW-DF2_prefactor_over_the_top_at_300_°C_per_s": "1.2e+13", "log10_rate_constant_per_s": {"rev-vdW-DF2": [5.3, 6.7, 7.7], "r²SCAN+rVV10": [4.5, 6.1, 7.1], "optB88-vdW": [5.2, 6.6, 7.6], "RPBE": [5.7, 7.0, 7.9], "range": [1.2, 0.9, 0.8], "range_without_RPBE": [0.8, 0.6, 0.6]}}, "backward": {"rev-vdW-DF2_zero_point_change_to_the_top_eV": -0.01, "rev-vdW-DF2_prefactor_over_the_top_at_300_°C_per_s": "2.6e+12", "log10_rate_constant_per_s": {"rev-vdW-DF2": [4.8, 6.1, 7.1], "r²SCAN+rVV10": [4.4, 5.8, 6.8], "optB88-vdW": [5.1, 6.4, 7.3], "RPBE": [3.8, 5.3, 6.3], "range": [1.3, 1.1, 1.0], "range_without_RPBE": [0.7, 0.6, 0.5]}}, "from_the_gas": {"about": "Of an ideal gas that is trapped at every collision, and then either leaves or takes this step, on 15 sites a nm².", "collisions_per_site_and_s_at_10_Pa": [5200.0, 4700.0, 4400.0], "log10_chance_per_collision": {"rev-vdW-DF2": [0.0, 0.0, 0.0], "r²SCAN+rVV10": [0.0, 0.0, 0.0], "optB88-vdW": [0.0, 0.0, 0.0], "RPBE": [-0.6, -1.6, -2.3], "range": [0.6, 1.6, 2.3], "range_without_RPBE": [0.0, 0.0, 0.0]}}}, "in_rev-vdW-DF2": {"apart": {"Al(N(CH3)2)2I*": "Al to 4 Al and 1 Ti; N to 1 Al (×2)", "Al(N(CH3)2)I*": "Al to 4 Al and 1 Ti; N to 1 Al", "N(CH3)2*": "N to 2 Al"}, "along_the_path": {"before": {"eV_against_the_top_on_the_structures_mesh": -0.51, "parting_Al1–N6_Å": 1.99, "bonded": "Al to 2 Al and 1 Ti; N to 1 Al (×2)"}, "top": {"eV_against_the_top_on_the_structures_mesh": 0.0, "parting_Al1–N6_Å": 2.99, "bonded": "Al to 4 Al and 1 Ti; N to 1 Al (×2)"}, "after": {"eV_against_the_top_on_the_structures_mesh": -0.64, "parting_Al1–N6_Å": 3.87, "bonded": "Al to 4 Al and 1 Ti; N to 2 Al; N to 1 Al"}}, "at_the_top": {"bonds_to_the_slab_Å": {"Al1–Ti(s)": [2.64], "Al1–Al(s)": [2.68, 2.81, 2.92, 3.1], "N6–Al(s)": [1.9], "N15–Al(s)": [2.03]}, "own_bonds_Å": {"C2–N6": 1.46, "N6–C7": 1.46, "Al1–N15": 1.97, "C11–N15": 1.48, "N15–C16": 1.48, "Al1–I20": 2.6}, "bader_charge_e": -1.47, "bader_charges_e": {"Al1": 0.93, "C2": 0.32, "N6": -1.36, "C7": 0.33, "C11": 0.28, "N15": -1.52, "C16": 0.3, "I20": -0.7}, "work_function_eV": {"clean": 4.29, "with_it": 4.13}, "d_band_centre_of_the_bonded_atoms_when_clean_eV": 1.13, "largest_move_of_a_slab_atom_Å": 0.26, "wavenumbers_cm-1": "107i 26 31 73 85 102 127 145 157 169 195 198 225 246 265 273 278 281 335 344 352 436 486 508 893 920 1021 1033 1067 1072 1098 1111 1119 1132 1206 1212 1383 1384 1402 1406 1411 1415 1425 1431 1434 1440 1448 1455 2809 2853 2874 2898 2900 2904 2942 2953 2978 2988 2989 3067", "structure_Å": "Al1 0.00 0.00 1.42; C2 -0.78 -3.07 2.64; H3 -1.05 -4.15 2.68; H4 0.15 -2.99 2.06; H5 -0.58 -2.74 3.67; N6 -1.84 -2.27 2.03; C7 -3.06 -2.43 2.82; H8 -3.36 -3.49 2.87; H9 -3.90 -1.88 2.36; H10 -2.93 -2.07 3.85; C11 -0.72 2.47 2.68; H12 0.11 2.80 2.04; H13 -0.34 2.26 3.69; H14 -1.46 3.29 2.74; N15 -1.35 1.25 2.12; C16 -2.41 0.81 3.05; H17 -1.98 0.43 3.99; H18 -3.02 0.03 2.59; H19 -3.07 1.66 3.28; I20 1.71 -0.34 3.35; Ti(s) 0.11 -0.21 -1.21; Al(s) 2.25 -1.61 0.01; Al(s) -1.91 -1.68 0.23; Al(s) 2.26 1.18 0.01; Al(s) -1.99 1.31 0.19"}}, "notes": ["No barrier was sought between the gas and its adsorbed state."], "run_times": ["a search for a fragment's poses with the learned potential PET-MAD (104 atoms): 1,008 s on 16 vCPUs (Intel Xeon).", "a search for a step's saddles with the learned potential PET-MAD (104 atoms): 1,368 s on 16 vCPUs (AMD EPYC).", "rev-vdW-DF2 search for a saddle and its ends in our DFT code, with the learned potential PET-MAD choosing the steps, 2 runs (104 atoms): 357 to 832 s each on 16 vCPUs (AMD EPYC, Intel Xeon).", "rev-vdW-DF2 relaxation of a slab in our DFT code (84 atoms): 24 s on 16 vCPUs (AMD EPYC).", "rev-vdW-DF2 single point on a slab in our DFT code, with a search for lower electronic states, 3 runs (84 to 104 atoms): 22 to 411 s each on 16 vCPUs (AMD EPYC).", "r²SCAN+rVV10 single point on a slab in our DFT code, with a search for lower electronic states, 2 runs (84 to 104 atoms): 85 to 179 s each on 16 vCPUs (AMD EPYC).", "optB88-vdW single point on a slab in our DFT code, with a search for lower electronic states, 2 runs (84 to 104 atoms): 35 to 52 s each on 16 vCPUs (AMD EPYC).", "RPBE single point on a slab in our DFT code, with a search for lower electronic states, 2 runs (84 to 104 atoms): 26 to 37 s each on 16 vCPUs (AMD EPYC).", "searches for saddles and their ends with a learned potential, and not DFT (104 atoms): 57 s on one shared H100.", "rev-vdW-DF2 force constants of an adsorbate by finite differences in our DFT code, 4 runs (104 atoms): 401 to 1,076 s each on 16 vCPUs (AMD EPYC, Intel Xeon)."]}